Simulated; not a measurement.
{"formula": "CaZr0.5Rh0.5O3", "space_group": "Pnma", "property": "random alloy", "of": {"alloy": "CaZr1-xRhxO3", "x": 0.5}, "method": {"name": "r²SCAN on a special quasirandom cell of 80 atoms, at 0 K and without the entropy of mixing", "program": "The DFT code, and icet 4.0 for the arrangement", "known_error": "We have no test on such alloys, and in our tests on eight alloys of two metals, the mixing energy missed the measured or fitted one by 17 meV per atom on average, and by 48 in Cu–Au."}, "notes": ["In our tests on metals, r²SCAN made strong magnets' moments 14% too large on average, and gave moments to many that have no magnetic order, which can also shift a mixing energy.", "Without a U, r²SCAN's gap in a compound with moments on an open d shell can be several times too narrow, or missing.", "Spin–orbit coupling is left out, though it is strong on Rh, and can change or remove the moments, and with them the order and any gap.", "The distances are means over each shared site's 6 nearest atoms.", "The formation energy is relative to fcc Ca, fcc Rh, ω-Zr (lower in r²SCAN than its usual form) and O₂ molecules."], "structure": {"cell": {"a": 5.663, "b": 7.809, "c": 5.465}, "sites": [["Ca", "4c", 0.0557, 0.25, 0.4857], [{"Zr": 0.5, "Rh": 0.5}, "4a", 0, 0, 0], ["O", "4c", 0.4661, 0.25, 0.6003], ["O", "8d", 0.2012, 0.5521, 0.6981]], "relaxed_in": "r²SCAN", "starting_structure": "one between the relaxed CaZrO3 and CaRhO3, both begun in the structure of CaZrO3, which is a measured one from the Crystallography Open Database"}, "values": {"mixing_energy_meV_per_atom": 19.8, "interaction_parameter_eV_per_shared_site": 0.396, "formation_energy_eV_per_atom": -2.724, "net_spin_moment_μB_per_atom": 0.1, "mean_sizes_of_spin_moments_in_atomic_spheres_μB": {"Rh": 0.51, "O": 0.06}, "density_g_per_cm3": 5.09, "volume_Å3_per_atom": 12.08, "volume_above_vegards_law_percent": 0.2, "mean_nearest_neighbour_distances_Å": {"Zr–O": 2.08, "Rh–O": 2.01}}, "ground_state": {"method": "r²SCAN", "program": "dft", "energy_above_hull_meV_per_atom": 32}, "notes_on_the_results": {"notes": ["The cell has no gap in r²SCAN, so HSE06 wasn't run.", "Among measured and predicted phases the hull is of CaRhO3 (Cmcm) and CaZrO3 (Pnma), and lies 12 meV per atom below the end members in this structure, from which the mixing energy is taken.", "The mixing energy takes the end members on the cell's own k-points, and would be 19.8 meV per atom with them on their usual meshes. In our tests on small cells of metals, the k-points left errors of up to 4 meV per atom in the mixing energy.", "The cell's spins were started in the ferromagnetic order that was found for CaRhO3. No other start was tried, so a lower state may exist, and a real alloy's spins may be disordered. The mixing energy is taken from each end member's own lowest state, which for CaZrO3 has no moments.", "The structure is the supercell's average, in CaZrO3's symmetry, and the atoms lie up to 0.16 Å from its sites. A learned potential took the relaxation's first steps, and DFT finished it."]}, "run_times": {"this_property": ["r²SCAN single point, 2 runs (20 atoms): 8 s (36 k-points, spin-polarised) and 18 s (150 k-points) on 4 vCPUs.", "r²SCAN relaxation (20 atoms, 36 k-points, 4 steps): 6 s on 16 vCPUs (AMD EPYC).", "r²SCAN single point with band energies, 2 runs (20 atoms, 36 k-points): 19 s (bands at 15 k-points) and 78 s (bands at 72 k-points) on 4 vCPUs.", "The learned potential PET-MAD, first guess at the structure, which DFT may not use (20 atoms): 14 s on 4 vCPUs (AMD EPYC).", "r²SCAN single point, 7 runs (20 atoms): from 18 s (90 k-points, light settings) to 40 s (96 k-points, spin-polarised, light settings) on 4 vCPUs (Intel Xeon), summing to 3.6 min.", "r²SCAN single point, 23 runs: from 11 s (20 atoms, 90 k-points, spin-polarised, light settings) to 18 min (80 atoms, 120 k-points, spin-polarised) on 16 vCPUs, summing to 32 min.", "r²SCAN relaxation, 5 runs (spin-polarised): from 33 s (20 atoms, 180 k-points, 6 steps) to 13 min (80 atoms, 60 k-points, 6 steps) on 16 vCPUs (Intel Xeon), summing to 19 min.", "r²SCAN single point with band energies, 2 runs (20 atoms, 448 k-points, spin-polarised): 35 s (bands at 37 k-points) and 56 s (bands at 205 k-points) on 16 vCPUs (Intel Xeon).", "The learned potential PET-OMat, relaxations of the shaken end members, with the choice of their supercell (80 atoms): 37 s on 4 vCPUs (AMD EPYC).", "icet and the learned potential PET-OMat, search for a special quasirandom structure, and its relaxation to start DFT from (80 atoms): 33 s on 4 vCPUs (AMD EPYC).", "Together these used 14 vCPU-hours.", "Its runs, timed or not, include those on its pure end members."]}}